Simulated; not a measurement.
{"formula": "Ga3AlAs4", "space_group": "P-43m", "property": "a dopant's or impurity's charge states, levels and formation energy", "of": {"defect": "Ca on Al's site"}, "series": ["Guests on Al's site in Ga3AlAs4 (P-43m)", "Ca on Al's site in different crystals"], "results": {"r²SCAN": {"method": {"name": "r²SCAN supercell at one k-point, searched from several starting structures in PBEsol, corrected for its size, and set against HSE06's band edges, with the energies of the states that are stable or nearly so from a larger supercell of 96 atoms at four k-points", "program": "VASP 6.6.1 for the supercells and the alignment of the band edges, and our DFT code for the host's permittivities, gap in HSE06 and competing phases, with our own scripts for the search, the relaxations and the size correction", "known_error": "As it's run here, 23 levels of single acceptors were 0.20 eV from measured ones on average, or 48% of their mean depth, and mostly too deep. It gave no value for 1 more, which may be the harder ones. The tests of the method as it's run here weren't blind: the calculation, and our rules for which values count, were refined after results on those cases had been seen, though nothing was fitted to them. With earlier builds and no larger supercell, a blind test missed our pass mark on 15 acceptors, whose depths were 0.20 eV from measured ones on average (75% of the mean depth), and mostly too large. Localised holes have come out as much as 0.8 eV too deep, which for Zn in Ga₂O₃ was 108% of the measured depth. Formation energies were checked only for 8 interstitial 3d metals in Si, and were 0.43 eV (16%) from measured ones on average, and mostly too low.", "formation_energies": "They are VASP's, all lowered by 0.03 eV, which is our DFT code's difference from it on single points at a charge of −1, each with its own elements. That is because VASP's PAW files here are lighter."}, "values": {"host_band_gap_in_HSE06_eV": 1.67, "stable_charges": [0, -1], "further_charges_may_be_stable": true, "transition_levels": [{"charges": "0/-1", "rests_on": "the carrier's orbital in the distorted cell without it, which avoids self-interaction", "above_valence_band_eV": 0.32, "below_conduction_band_eV": 1.35, "kind": "hole localised at the defect"}], "formation_energy_with_fermi_level_at_valence_band_top_eV": {"0": 2.52, "-1": 2.85}, "formation_energy_with_fermi_level_in_mid_gap_eV": 2.01, "growth_for_these_energies": {"favours_the_defect": "most", "chemical_potentials_from_elements_at_0_K_eV": {"Ca": -2.56, "Al": -1.21}, "in_equilibrium_with": ["solid AlAs from the Materials Project", "solid CaAs₃ from the Materials Project", "solid Ca₃Al₂As₄ from the Materials Project"]}, "unpaired_electrons": {"0": 1, "-1": 0}}, "bader_charges": {"method": "Bader's partition of r²SCAN's density in our DFT code, on VASP's structures and spins, in units of e. They are usually much smaller than formal charges.", "by_the_cell's_charge": {"−1": {"guest": 1.4, "atom_that_it_replaces": 2.1, "nearest_neighbours": [{"element": "As", "count": 4, "mean_charge": -1.02, "in_the_perfect_crystal": -1.1}]}}}, "second_code": {"method": "Our DFT code repeated the stable states in r²SCAN as single points on VASP's structures and spins, with its own PAW files and its own energies of the elements. It then searched each for a lower electronic state, with the spin free and the atoms held. The structures, the band edges, any change in a larger supercell and any hydrogen-like estimate are taken from the first calculation, so those aren't checked. For a localised carrier only the closed shell at its structure was repeated, since its energy is taken from that.", "levels_above_valence_band": {"(0/−1)": {"VASP_eV": 0.32, "dft_eV": 0.31, "difference_as_percent_of_the_gap": -0.8}}, "formation_energy_from_the_elements_in_mid_gap": {"VASP_eV": 0.69, "dft_eV": 0.66, "difference_as_percent": -3.9}, "search_by_charge": {"−1": "It found no state more than 0.05 eV lower."}}}, "HSE06": {"method": {"name": "HSE06 supercell at one k-point, with the atoms relaxed from where r²SCAN left them after a search in PBEsol, and corrected for its size, with r²SCAN's changes of energy in a larger supercell of 96 atoms at four k-points", "program": "Our DFT code, after the semilocal runs in VASP 6.6.1, with our own scripts for the search, the relaxations and the size correction", "known_error": "As it's run here, 22 levels of single acceptors were 0.12 eV from measured ones on average, or 29% of their mean depth. It gave no value for 2 more, which may be the harder ones. The tests of the method as it's run here weren't blind: the calculation, and our rules for which values count, were refined after results on those cases had been seen, though nothing was fitted to them. It usually binds a localised hole less deeply than the study in r²SCAN does."}, "values": {"host_band_gap_eV": 1.67, "stable_charges": [0, -1], "further_charges_may_be_stable": true, "transition_levels": [{"charges": "0/-1", "above_valence_band_eV": 0.2, "below_conduction_band_eV": 1.47}], "capture_of_a_carrier": {"charge_before": 0, "captures": "electron", "zero_phonon_line_eV": 1.47, "relaxation_energy_eV": 0.22, "mean_phonon_energy_meV": 19, "huang_rhys_factor": 11.7, "classical_barrier_to_nonradiative_capture_eV": 1.78, "emission_peak_if_radiative_eV": 1.25, "emission_width_at_300_K_eV": 0.26}}}, "DD-RSH-CAM": {"method": {"name": "DD-RSH-CAM supercell at one k-point, with the atoms relaxed from where r²SCAN left them after a search in PBEsol, and corrected for its size, with r²SCAN's changes of energy in a larger supercell of 96 atoms at four k-points", "program": "Our DFT code, after the semilocal runs in VASP 6.6.1, with our own scripts for the search, the relaxations and the size correction", "known_error": "As it's run here, 20 levels of single acceptors were 0.53 eV from measured ones on average, or 122% of their mean depth, and mostly too deep. We count that as a miss. It gave no value for 4 more, which may be the harder ones. The tests of the method as it's run here weren't blind: the calculation, and our rules for which values count, were refined after results on those cases had been seen, though nothing was fitted to them. Localised holes have come out over 1 eV too deep, which for Li in MgO is over 150% of the measured depth."}, "values": {"host_band_gap_eV": 1.89, "stable_charges": [0, -1], "further_charges_may_be_stable": true, "transition_levels": [{"charges": "0/-1", "above_valence_band_eV": 0.27, "below_conduction_band_eV": 1.62}]}}}, "formation_energy_from_the_elements_in_mid_gap": {"about": "The guest comes from its element at 0 K, and any atom that it replaces returns to its own, so no compound limits their chemical potentials. The Fermi level is in the middle of HSE06's gap, and each method has its own lowest charge there. The elements have r²SCAN's structures and magnetic orders in each method, but for weak moments and moves worth under 0.05 eV, and any change that r²SCAN found in a larger supercell is added in each. Unless it's noted otherwise, the r²SCAN and rev-vdW-DF2 values are VASP's, shifted by our DFT code's difference from it on single points in r²SCAN. The HSE06 value comes from the same code and supercells as its levels, with no dispersion forces. The rev-vdW-DF2 value comes from single points in VASP on r²SCAN's structures and spins, at each charge within 0.5 eV of the lowest in r²SCAN. HSE06's and rev-vdW-DF2's formation energies haven't been checked against measurements.", "r²SCAN": {"program": "VASP, shifted towards our DFT code", "charge": -1, "energy_eV": 0.66}, "HSE06": {"program": "our DFT code", "charge": -1, "energy_eV": 0.89, "by_charge_with_fermi_level_at_valence_band_top_eV": {"0": 1.53, "−1": 1.73}}, "rev-vdW-DF2": {"program": "VASP, shifted towards our DFT code", "charge": -1, "energy_eV": 0.81}, "agreement": {"on_the_sign": "they agree", "spread_eV": 0.23, "spread_as_percent_of_the_mean_size": 29}}, "explaining_quantities": {"about": "These are for the first supercell, and the charges that came out stable, except those whose energy is only an estimate. Each functional relaxes from the last one's structure, and stops once it's predicted to gain under 8 meV more (16 in r²SCAN, after its first step), so distances may be a few hundredths of an Å off its own minimum, or still the last one's. One k-point can split bonds that should be equal, by as much as 6% for a soft centre in a narrow gap, and so a splitting of that size doesn't show a real distortion. A guest's move off its site may be false too. Orbitals are Kohn–Sham ones at the supercell's one k-point, which misses the band edges, and count from that functional's own valence-band top with no correction for the cell's charge, so they aren't transition levels. The nearest atoms needn't all be bonded.", "host_band_edges_on_r²SCAN's_structure_with_the_mean_potentials_aligned": {"r²SCAN": {"valence_band_top_eV": 0.0, "conduction_band_bottom_eV": 1.28}, "HSE06": {"valence_band_top_eV": -0.18, "conduction_band_bottom_eV": 1.49}}, "host_static_permittivity_in_r²SCAN_principal_values": [12.6, 12.6, 12.6], "r²SCAN": {"moments_and_shares": "within VASP's atomic spheres", "nearest_atoms_of_the_replaced_atom_Å": {"As": [2.45, 2.45, 2.45, 2.45]}, "by_charge": {"0": {"nearest_atoms_Å": {"As": [2.76, 2.76, 2.76, 2.77]}, "guest_off_its_site_Å": 0.38, "largest_move_of_a_host_atom_Å": 0.7, "percent_of_the_trapped_carrier_on_the_guest": 8}, "-1": {"nearest_atoms_Å": {"As": [2.73, 2.73, 2.74, 2.74]}, "guest_off_its_site_Å": 0.04, "largest_move_of_a_host_atom_Å": 0.3, "the_cell's_moment_μB": 0, "highest_filled_orbital": {"percent_on_the_guest": 7}, "lowest_empty_orbital": {"eV": 1.96, "percent_on_the_guest": 1}}}}, "HSE06": {"moments_and_shares": "Hirshfeld's and Voronoi's, in our DFT code", "nearest_atoms_of_the_replaced_atom_Å": {"As": [2.45, 2.45, 2.45, 2.45]}, "by_charge": {"0": {"nearest_atoms_Å": {"As": [2.75, 2.75, 2.76, 2.78]}, "guest_off_its_site_Å": 0.4, "largest_move_of_a_host_atom_Å": 0.73, "the_cell's_moment_μB": 1, "moment_on_the_guest_μB": 0.09, "highest_filled_orbital": {"eV": -0.42, "percent_on_the_guest": 6}, "lowest_empty_orbital": {"eV": 0.4, "percent_on_the_guest": 8}}, "-1": {"nearest_atoms_Å": {"As": [2.72, 2.72, 2.72, 2.72]}, "guest_off_its_site_Å": 0.04, "largest_move_of_a_host_atom_Å": 0.29, "the_cell's_moment_μB": 0, "highest_filled_orbital": {"eV": -0.31, "percent_on_the_guest": 7}, "lowest_empty_orbital": {"eV": 2.31, "percent_on_the_guest": 1}}}}, "DD-RSH-CAM": {"moments_and_shares": "Hirshfeld's and Voronoi's, in our DFT code", "nearest_atoms_of_the_replaced_atom_Å": {"As": [2.45, 2.45, 2.45, 2.45]}, "by_charge": {"0": {"nearest_atoms_Å": {"As": [2.75, 2.75, 2.76, 2.78]}, "guest_off_its_site_Å": 0.41, "largest_move_of_a_host_atom_Å": 0.74, "the_cell's_moment_μB": 1, "moment_on_the_guest_μB": 0.08, "highest_filled_orbital": {"eV": -0.4, "percent_on_the_guest": 6}, "lowest_empty_orbital": {"eV": 0.47, "percent_on_the_guest": 8}}, "-1": {"nearest_atoms_Å": {"As": [2.72, 2.72, 2.72, 2.73]}, "guest_off_its_site_Å": 0.04, "largest_move_of_a_host_atom_Å": 0.3, "the_cell's_moment_μB": 0, "highest_filled_orbital": {"eV": -0.28, "percent_on_the_guest": 7}, "lowest_empty_orbital": {"eV": 2.36, "percent_on_the_guest": 2}}}}}, "structure": {"host": {"relaxed_in": "r²SCAN", "relaxed_by": "our DFT code", "cell": {"a": 5.671}, "sites": [["Ga", "3c", 0, 0.5, 0.5], ["Al", "1a", 0, 0, 0], ["As", "4e", 0.2498, 0.2498, 0.2498]], "starting_structure": "an ordered model of a disordered alloy, made by putting other elements into a structure from the Materials Project or the Crystallography Open Database and relaxing it with the learned potential PET-OMat"}, "defect_in_r²SCAN": {"supercell_vectors_Å": [[-5.671, -5.671, 5.671], [-5.671, 5.671, 5.671], [-5.671, 0.0, -11.342]], "the_16_nearest_atoms_from_the_guest_by_charge_Å": {"0": [["As", -1.7, 1.27, -1.76], ["As", -1.71, -1.77, 1.25], ["As", 1.26, -1.74, -1.73], ["As", 1.63, 1.6, 1.58], ["Ga", -0.26, 2.71, 2.69], ["Ga", 2.73, -0.29, 2.69], ["Ga", 2.74, 2.71, -0.29], ["Ga", -3.07, -0.29, 2.58], ["Ga", -3.07, 2.62, -0.29], ["Ga", 2.63, -0.29, -3.08], ["Ga", -0.25, -3.11, 2.61], ["Ga", -0.24, 2.63, -3.11], ["Ga", 2.64, -3.1, -0.29], ["Ga", -3.04, -0.21, -3.1], ["Ga", -3.06, -3.11, -0.22], ["Ga", -0.19, -3.1, -3.1]], "-1": [["As", 1.6, 1.56, 1.57], ["As", -1.57, 1.55, -1.61], ["As", -1.55, -1.65, 1.54], ["As", 1.54, -1.63, -1.57], ["Ga", -2.86, -0.09, 2.82], ["Ga", 0.03, 2.85, 2.85], ["Ga", -2.87, 2.84, -0.06], ["Ga", 2.87, -0.09, -2.86], ["Ga", 2.88, -0.01, 2.86], ["Ga", 2.89, 2.85, 0.01], ["Ga", -0.02, 2.85, -2.9], ["Ga", -2.86, -0.01, -2.9], ["Ga", -0.03, -2.94, 2.87], ["Ga", 2.88, -2.94, -0.06], ["Ga", -2.88, -2.94, 0.01], ["Ga", 0.04, -2.94, -2.92]]}}}, "notes": {"on all the methods": ["Charges from +1 to −1 were calculated, in a supercell of 48 atoms whose images lie 9.8 Å apart. There, at one mean-value k-point, away from Γ, VASP relaxed 42 defect structures with PBEsol, and then, with r²SCAN, the best at each charge that the defect held. A relaxation stops, often at its first step in the second functional, once it is predicted to gain under 4 meV more in the first or 8 meV in the second (16 after its first step), and that gain is counted. One that runs out of steps may have up to 50 meV left. The size correction (after Kumagai and Oba) uses a static permittivity of 12.6. Of the structures in PBEsol, 28 began from random distortions, at charges of +1, 0 and −1. Where PBEsol left other forms near the best there, the lowest few were relaxed in r²SCAN too. Last, four in PBEsol began from the best structure of a nearby charge. That stage found no clearly lower state that is counted.", "Only the nearest neighbours are listed, so longer bonds may be left out.", "Every value leaves out spin–orbit coupling, which in r²SCAN narrows the host's gap by 0.10 eV (8%).", "The host was relaxed with its symmetry kept. On a coarser k-mesh that both codes took, VASP's gap with the supercell's PAW files differs from our DFT code's in HSE06 by −0.017 eV (−1.0%), and in DD-RSH-CAM by −0.084 eV (−4.5%). The conduction-band bottom is set by our DFT code's gap, so depths below it from VASP's cells would change by as much against VASP's own.", "DD-RSH-CAM's share of exact exchange comes from the electronic permittivity in r²SCAN, and wasn't made self-consistent. Fitted to the screening in the random-phase approximation on r²SCAN's bands, its inverse range is 1.20 Å⁻¹.", "The search can still miss a lower structure. In 91 settled defects of a random sample, twelve further random starting structures at each charge that they held lowered the least energy at some Fermi level by over 0.1 eV in 11, in r²SCAN's first supercell. The median of those falls was 0.4 eV (17% of the gap), and the largest 1.9 eV. Counting unstable charges too, 27 of 424 states fell by over 0.1 eV. This record's values include no such further random structures.", "To scale any error here, 0.1 eV is 6% of this crystal's gap in HSE06. The tests and other runs of ours that the methods' notes cite mostly used earlier builds of the programs."], "on r²SCAN": ["Aligned by the mean electrostatic potential, HSE06's valence-band top lies 0.18 eV below r²SCAN's, and its conduction-band bottom 0.21 eV above r²SCAN's, whose gap is 1.28 eV with the supercell's settings. Unless it is said below, a deep level stays put while those edges move, so its depth changes by that edge's shift.", "With r²SCAN, VASP also relaxed the states that are stable or nearly so in a larger supercell, of 96 atoms whose images lie 13.9 Å apart, and corrected them likewise. That changed their energies by −0.01 eV at 0 with the hole trapped and +0.04 eV at −1. In that cell they and the perfect crystal were last relaxed with four k-points in place of one, which by itself changed their energies by up to 0.05 eV, except that a state with a trapped or a widely spread carrier kept one, and takes that change from a state without it. One more state was run in that cell, but at a charge of 0 in a form that isn't r²SCAN's stable one, a carrier that was held in the first cell didn't stay localised there by our test, which can be too strict, so its energy is less sure. The results include those changes, while the structures and the relaxation that follows a capture are the first cell's. Any other charge takes the change of the nearest one that was repeated without a trapped carrier. Counting from the valence-band top, the first cell alone gave (0/−1) at 0.27 eV.", "At the level (0/−1) the hole is localised on a single As (one with 1 Ca and 3 Ga neighbours). Its energy is taken from the orbital that it empties, in the distorted cell with that orbital filled, since r²SCAN would spread it out, and moves with the valence-band top from r²SCAN to HSE06. It isn't known whether the defect can turn positive, since no starting structure put a second hole into the first one's distortion.", "At a charge of −1, it has 4 As at 2.73 Å, where Al had 4 As at 2.45 Å. At a charge of 0 the defect has the localised hole. 45% of its orbital is on one As, with 8% on one Ca nearby. The As's 3 bonds to Ga, of 2.40 Å, lengthen by 0.05 Å, and its bond to Ca, of 2.73 Å, lengthens by 0.05 Å. The As moves 0.30 Å relative to those neighbours.", "These energies put the crystal 3 meV per atom above its competing phases of other formulas, which is within the functional's error, so it is taken as level with them, which narrows the chemical potentials' range or fixes them.", "The following capture's numbers are only for information, and aren't settled, since the carrier is loosely trapped, and in an earlier test in GaN such a one's emission came out 0.8 eV too low, or 23% of its gap. At a charge of 0 the defect can capture an electron from the conduction-band bottom, which frees 1.35 eV. The atoms then move, by 4.9 amu^½ Å in mass-weighted distance, and give 0.21 eV to phonons, so the emission peaks at 1.14 eV. By the forces that set off that motion, the phonons' mean energy is 18 meV, and so the Huang–Rhys factor is 12. That makes the band 0.15 eV wide at half its height in the cold, and 0.25 eV at 300 K. The two states' parabolas cross 1.5 eV up, which is the classical barrier to capture without light. Any error in HSE06's gap passes into these energies.", "In GaN, two holes that spread as far over their neighbours as this one still came out about 0.2 eV too deep, or 6% of its gap, in the larger supercell.", "The chemical potentials rest on energies at 0 K in r²SCAN, by our DFT code, of the elements, the host and any competing phases, each relaxed within its symmetry and searched for lower magnetic states in small cells. Those phases were picked from lists of known and predicted crystals by earlier calculations and learned potentials' estimates, so one may have been missed. Unmeasured cells that seem to be only the host with a little of the guest weren't counted."], "on HSE06": ["Our DFT code then relaxed the perfect cell and four of the defect's structures in HSE06, on the same lattice. The perfect cell's atoms hardly moved. The valence-band top and the gap of 1.67 eV are HSE06's by our DFT code for the crystal's own cell, whose atoms were relaxed likewise, but on a k-mesh and with its symmetry kept. That hardly changed the gap.", "At each structure's end our DFT code searched for a lower electronic state, with the net spin free. The atoms were held in that search, so it can miss a state that is lower only once they have moved. For the states that count it found none more than 0.03 eV lower.", "With r²SCAN, VASP also relaxed the states that are stable or nearly so in a larger supercell, of 96 atoms whose images lie 13.9 Å apart, and corrected them likewise. That changed their energies by −0.01 eV at 0 and +0.04 eV at −1. In that cell they and the perfect crystal were last relaxed with four k-points in place of one, which by itself changed their energies by up to 0.05 eV, except that a state with a trapped or a widely spread carrier kept one, and takes that change from a state without it. One more state was run in that cell, but at a charge of 0 in a form that isn't r²SCAN's stable one, a carrier that was held in the first cell didn't stay localised there by our test, which can be too strict, so its energy is less sure. HSE06 wasn't run in that cell, and its energies at those charges are given the same changes. Any other charge takes the change of the nearest one that was repeated without a trapped carrier. Where its own hole is spread and not trapped, that state takes the change of the one without it.", "As the Fermi level rises through the gap, the defect's charge goes from 0 to −1. (0/−1) lies 0.20 eV above the valence-band top and 1.47 eV below the conduction-band bottom. No positive state was found to be stable in the gap (but no starting structure put a second hole into the first one's distortion).", "Counting from the valence-band top, the study from r²SCAN's energies, in the same gap, has (0/−1) at 0.32 eV. That study's energy at a charge of 0 isn't plain r²SCAN's, whose self-interaction tends to spread a carrier. The trapped hole's energy is taken from its orbital, as calculated in the same structure without that carrier.", "At a charge of −1, it has 4 As at 2.72 Å, where Al had 4 As at 2.45 Å. At a charge of 0, with one unpaired electron and 47% of the atoms' spin on one As, it has 4 As at 2.75 to 2.78 Å, where Al had 4 As at 2.45 Å, and lies 0.4 Å off the site, and one As atom has moved 0.7 Å away from the defect's site.", "The defect's own relaxation in HSE06 gained 0.00 eV at 0 and 0.00 eV at −1. With self-interaction taken out, the study in r²SCAN traps a hole 0.32 eV from the valence-band top, at a charge of 0. Methods can differ by half an eV or more on such a carrier, even on one structure.", "At a charge of 0 the defect can capture an electron from the conduction-band bottom, which frees 1.47 eV. The atoms then move, by 5.2 amu^½ Å in mass-weighted distance, and give 0.22 eV to phonons, so the emission peaks at 1.25 eV. By the forces that set off that motion, the phonons' mean energy is 19 meV, and so the Huang–Rhys factor is 12. That makes the band 0.15 eV wide at half its height in the cold, and 0.26 eV at 300 K. The two states' parabolas cross 1.8 eV up, which is the classical barrier to capture without light. Any error in HSE06's gap passes into these energies. Stiff modes rule the phonons' mean energy, so the Huang–Rhys factor is a lower bound. This hybrid's light, as it's calculated here, wasn't checked against measurement. In r²SCAN a carrier at a charge of 0 didn't stay localised in the larger supercell. The hybrid wasn't run there, so the first cell's small size may be what holds its own, and this capture's numbers are less sure. This capture's relaxation rests on one k-point in the first supercell, and has no usable check on more. ", "These further numbers aren't settled. A state at a charge of +1 isn't counted, since a carrier is held only weakly or loosely, and a distortion that wasn't calculated might trap it. If it is counted, then by HSE06's own states, at +1, 0 and −1, the uncounted state at a charge of +1 misses being stable by 0.26 eV.", "The search can miss holes that are trapped on separate anions, and the hybrid was given a further start for them only where its notes say so, on one choice of atoms. So a state with several holes may lie lower than any here, by some tenths of an eV or more, which would move or add levels on the valence band's side."], "on DD-RSH-CAM": ["Our DFT code then relaxed the perfect cell and four of the defect's structures in DD-RSH-CAM, on the same lattice. The perfect cell's atoms moved by up to 0.01 Å, which gained 0.01 eV, and the defect's structures were given the same moves beforehand. The valence-band top and the gap of 1.89 eV are DD-RSH-CAM's by our DFT code for the crystal's own cell, whose atoms were relaxed likewise, but on a k-mesh and with its symmetry kept. That widened the gap by 0.01 eV. DD-RSH-CAM's share of exact exchange falls from 100% at short range to 9% at long range, which is the inverse of the crystal's electronic permittivity, and is half way between at 0.4 Å.", "At each structure's end our DFT code searched for a lower electronic state, with the net spin free. The atoms were held in that search, so it can miss a state that is lower only once they have moved. For the states that count it found none more than 0.03 eV lower.", "With r²SCAN, VASP also relaxed the states that are stable or nearly so in a larger supercell, of 96 atoms whose images lie 13.9 Å apart, and corrected them likewise. That changed their energies by −0.01 eV at 0 and +0.04 eV at −1. In that cell they and the perfect crystal were last relaxed with four k-points in place of one, which by itself changed their energies by up to 0.05 eV, except that a state with a trapped or a widely spread carrier kept one, and takes that change from a state without it. One more state was run in that cell, but at a charge of 0 in a form that isn't r²SCAN's stable one, a carrier that was held in the first cell didn't stay localised there by our test, which can be too strict, so its energy is less sure. DD-RSH-CAM wasn't run in that cell, and its energies at those charges are given the same changes. Any other charge takes the change of the nearest one that was repeated without a trapped carrier. Where its own hole is spread and not trapped, that state takes the change of the one without it.", "No positive state was found to be stable in the gap (but no starting structure put a second hole into the first one's distortion).", "Counting from the valence-band top, the study from r²SCAN's energies, in HSE06's gap of 1.7 eV, has (0/−1) at 0.32 eV. That puts (0/−1) 1.35 eV below HSE06's conduction-band bottom. That study's energy at a charge of 0 isn't plain r²SCAN's, whose self-interaction tends to spread a carrier. The trapped hole's energy is taken from its orbital, as calculated in the same structure without that carrier.", "At a charge of −1, it has 4 As at 2.72 Å, where Al had 4 As at 2.45 Å. At a charge of 0, with one unpaired electron and 46% of the atoms' spin on one As, it has 4 As at 2.75 to 2.78 Å, where Al had 4 As at 2.45 Å, and lies 0.4 Å off the site, and one As atom has moved 0.7 Å away from the defect's site.", "The defect's own relaxation in DD-RSH-CAM gained 0.01 eV at 0 and 0.00 eV at −1. With self-interaction taken out, the study in r²SCAN traps a hole 0.32 eV from the valence-band top, at a charge of 0. Methods can differ by half an eV or more on such a carrier, even on one structure.", "By the forces that set off that motion, the phonons' mean energy is 19 meV, and so the Huang–Rhys factor is 11. That makes the band 0.15 eV wide at half its height in the cold, and 0.25 eV at 300 K. The two states' parabolas cross 2.5 eV up, which is the classical barrier to capture without light. Any error in DD-RSH-CAM's gap passes into these energies. Stiff modes rule the phonons' mean energy, so the Huang–Rhys factor is a lower bound. This hybrid's light, as it's calculated here, wasn't checked against measurement. In r²SCAN a carrier at a charge of 0 didn't stay localised in the larger supercell. The hybrid wasn't run there, so the first cell's small size may be what holds its own, and this capture's numbers are less sure. This capture's relaxation rests on one k-point in the first supercell, and has no usable check on more. ", "These further numbers aren't settled. A state at a charge of +1 isn't counted, since a carrier is held only weakly or loosely, and a distortion that wasn't calculated might trap it. If it is counted, then by DD-RSH-CAM's own states, at +1, 0 and −1, the uncounted state at a charge of +1 misses being stable by 0.20 eV. The energy of so spread a hole depends on the cell. At its one k-point, the perfect crystal's highest filled level lies 0.65 eV below the valence-band top, and the hole gains up to 0.17 eV by exchange with itself.", "The search can miss holes that are trapped on separate anions, and the hybrid was given a further start for them only where its notes say so, on one choice of atoms. So a state with several holes may lie lower than any here, by some tenths of an eV or more, which would move or add levels on the valence band's side."]}, "run_times": ["HSE06 single point, with a search for lower states, in our DFT code, 2 runs (48 atoms): 66 to 113 s each on 8 vCPUs (AMD EPYC).", "HSE06 relaxation, with a search for lower states, in our DFT code, 5 runs (48 atoms): 70 to 638 s each on 8 vCPUs (AMD EPYC, Intel Xeon).", "HSE06 band edges of the host in our DFT code (8 atoms): 5 s on 16 vCPUs (AMD EPYC).", "HSE06 relaxation of the host's own cell in our DFT code (8 atoms): 14 s on 8 vCPUs (AMD EPYC).", "HSE06 band edges of the host in our DFT code (8 atoms): 12 s on 8 vCPUs (AMD EPYC).", "DD-RSH-CAM single point, with a search for lower states, in our DFT code, 2 runs (48 atoms): 82 to 141 s each on 8 vCPUs (AMD EPYC).", "DD-RSH-CAM relaxation, with a search for lower states, in our DFT code, 5 runs (48 atoms): 105 to 868 s each on 8 vCPUs (AMD EPYC, Intel Xeon).", "DD-RSH-CAM band edges of the host in our DFT code (8 atoms): 8 s on 16 vCPUs (AMD EPYC).", "DD-RSH-CAM relaxation of the host's own cell in our DFT code (8 atoms): 29 s on 8 vCPUs (Intel Xeon).", "DD-RSH-CAM band edges of the host in our DFT code (8 atoms): 76 s on 8 vCPUs (Intel Xeon).", "HSE06 single point of a reference in our DFT code, 2 runs (1 atoms): 11 to 12 s each on 8 vCPUs (AMD EPYC).", "r²SCAN single point, with a search for lower states, in our DFT code, 3 runs (48 atoms): 27 to 110 s each on 8 vCPUs (AMD EPYC, Intel Xeon).", "r²SCAN single point of a reference in our DFT code, 2 runs (1 atoms): 2 to 5 s each on 8 vCPUs (AMD EPYC, Intel Xeon)."]}